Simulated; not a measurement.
{"formula": "Ba2TeS", "space_group": "R3m", "property": "Bader charges", "method": {"name": "r²SCAN+rVV10, with Bader's analysis of the density", "program": "our DFT code", "known_error": "In our tests on over 100 crystals, our DFT code's and VASP's mean charges of an element differed by 0.01 e in the median, and by about 0.3 e at most, in perchlorates, where our DFT code's match a calculation with all the electrons."}, "notes": ["A Bader charge is not an oxidation state: in a salt it's usually smaller, and in an alloy it also counts how the atoms share the space.", "Our own script averages the atoms' charges, and gives any maximum of the density on a bond between two like atoms of a non-metal or metalloid to those atoms.", "The values leave out spin–orbit coupling.", "The remaining notes are on the crystal's structure and ground state.", "The gap in r²SCAN+rVV10 is typically 20 to 30% too narrow, by our tests.", "With spin–orbit coupling a gap in r²SCAN+rVV10 is usually too narrow, so it needn't be nearer the real one than the gap without."], "caution": "The crystal's structure or ground state is in some doubt; see the notes after the results.", "structure": {"cell": {"a": 4.629, "c": 24.288}, "sites": [["Ba", "3a", 0, 0, 0], ["Ba", "3a", 0, 0, 0.1828], ["Te", "3a", 0, 0, 0.4241], ["S", "3a", 0, 0, 0.5926]], "relaxed_in": "r²SCAN+rVV10", "starting_structure": "a calculated one from the Alexandria database"}, "values": {"mean_charges_e": {"Ba": 1.42, "Te": -1.37, "S": -1.47}, "mean_basin_volumes_Å3": {"Ba": 29.5, "Te": 52.3, "S": 39.0}}, "ground_state": {"method": "r²SCAN+rVV10", "program": "our DFT code", "energy_above_hull_meV_per_atom": 93, "magnetic_order": "none"}, "notes_on_the_results": {"notes": ["The remaining notes are on the crystal's structure and ground state.", "Another structure of this formula, one from Alexandria in space group R-3m, lies 62 meV per atom below the crystal."]}, "run_times": {"this_property": ["Our DFT code, r²SCAN+rVV10 single point with Bader charges (4 atoms, 256 k-points): 24 s on 4 vCPUs (Intel Xeon)."]}}